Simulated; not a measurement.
{"formula": "K2Cu2ThSe4", "space_group": "C2/m", "property": "effective masses", "method": {"name": "r²SCAN+rVV10 without spin–orbit coupling or phonons, as the bare bands' conductivity masses, averaged over each edge's carriers at 300 K", "program": "The DFT code and BoltzTraP2 26.3.1", "known_error": "We have no test on the bands of thorium, whose masses depend strongly on the functional."}, "notes": ["A carrier's mass is the harmonic mean over directions.", "The distance to the next band is the least at one k-point, among the states within 0.1 eV of the edge.", "Values are capped at 50 mₑ. A heavier mass is only rough, and the interpolation's noise can make it far too light.", "In reality an actinide's 5f bands are much changed by spin–orbit coupling and by correlation, which are left out, so the figures for any edge that is made of them are only a rough guide.", "The remaining notes are on the crystal's structure and ground state.", "r²SCAN+rVV10 puts Cu's and Ag's filled d levels too high, so such a compound's gap is typically 0.6 to 1.1 eV too narrow, and can close."], "values": {"electron_mass_mₑ": 0.8, "electron_masses_by_direction_mₑ": {"along c": 0.56, "along b": 0.56, "normal to the bc plane": 6.1}, "electron_density_of_states_mass_mₑ": 1.1, "effective_density_of_conduction_states_at_300_K_per_cm3": 2.9e+19, "conduction_bottom_at": "Γ", "distance_to_the_next_conduction_band_eV": 0.9, "hole_mass_mₑ": 0.99, "hole_masses_by_direction_mₑ": {"along b": 0.37, "along a": 3.0, "normal to the ab plane": "over 50"}, "hole_density_of_states_mass_mₑ": 2.4, "effective_density_of_valence_states_at_300_K_per_cm3": 9.3e+19, "valence_top_at": "Γ", "distance_to_the_next_valence_band_eV": 0.32}, "structure": {"cell": {"a": 14.96, "b": 4.127, "c": 7.835, "beta": 109.89}, "sites": [["K", "4i", 0.1371, 0, 0.564], ["Cu", "4i", 0.3181, 0, 0.0091], ["Th", "2a", 0, 0, 0], ["Se", "4i", 0.2041, 0, 0.1825], ["Se", "4i", 0.4775, 0, 0.2447]], "relaxed_in": "r²SCAN+rVV10", "starting_structure": "a calculated one, made by putting other elements into a structure from the Materials Project or the Crystallography Open Database and relaxing it with the learned potential PET-OMat"}, "ground_state": {"method": "r²SCAN+rVV10", "program": "dft", "energy_above_hull_meV_per_atom": 1, "magnetic_order": "none"}, "notes_on_the_results": {"notes": ["Holes, whose edge lies at Γ: 0.37 mₑ along b, 3.01 along a and 63 normal to the ab plane, with a harmonic mean of 0.99. Their density-of-states mass, with all bands and valleys, is 2.39 mₑ. At the edge's own wavevector, the next band lies 0.41 eV lower. Among the states within 0.1 eV of the edge, that vertical distance falls to about 0.32 eV."]}, "run_times": {"this_property": ["r²SCAN+rVV10 single point with band energies, 5 runs (9 atoms, 48 k-points): from 10 s (bands at 175 k-points) to 24 s (bands at 258 k-points) on 16 vCPUs (Intel Xeon), summing to 94 s.", "BoltzTraP2, band interpolation and Boltzmann transport (9 atoms, 3 bands, 477 irreducible k-points): 4 s on 4 vCPUs (Intel Xeon).", "Together these used 25 vCPU-minutes."]}}